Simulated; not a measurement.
{"formula": "BaPd2As2", "space_group": "I4/mmm", "property": "sound speeds, the Debye temperature, and rough estimates of the thermal conductivity", "method": {"name": "Christoffel's equation for sound, starting from the crystal as relaxed in optB88-vdW", "program": "VASP 6.6.1", "run_in": "optB88-vdW", "by_quantity": ["Debye temperature, longitudinal speed of sound, transverse speed of sound: optB88-vdW, from the elastic constants"], "in_general": "The elastic constants, from strained cells in the ground state's own method, give the speeds and the Debye temperature. Cahill's model gives the conductivity of a glass, and Slack's formula a rough one for the crystal, with no scattering calculated and the anharmonicity guessed from Poisson's ratio. In our test on 51 measured crystals, with r²SCAN's elastic constants, Slack's was typically off by a factor of 2.6, either way. The ground state's own program gives the stresses. Our own scripts fit the elastic constants to them, and apply the published formulas."}, "caution": "Some of these results are doubtful; see the notes after them.", "structure": {"cell": {"a": 4.526, "c": 10.525}, "sites": [["Ba", "2a", 0, 0, 0], ["Pd", "4d", 0, 0.5, 0.25], ["As", "4e", 0, 0, 0.3702]], "relaxed_in": "optB88-vdW", "starting_structure": "a calculated one from the Materials Project"}, "values": {"longitudinal_sound_speed_of_a_polycrystal_in_km/s": 3.87, "shear_sound_speed_of_a_polycrystal_in_km/s": 2.06, "Debye_mean_of_the_sound_speeds_in_km/s": 2.28, "highest_sound_speed_in_any_direction_in_km/s": 4.17, "lowest_sound_speed_in_any_direction_in_km/s": 1.7, "acoustic_impedance_of_a_polycrystal_in_MRayl": 29.8, "Debye_temperature_from_the_elastic_constants_in_K": 244, "least_lattice_thermal_conductivity_at_300_K_by_Cahill's_model_in_W/(m_K)": 0.55, "lattice_thermal_conductivity_at_300_K_by_Slack's_formula_in_W/(m_K)": null}, "notes_on_the_results": {"notes": ["Sound, from the elastic constants by VASP's optB88-vdW: in a polycrystal 3.87 km/s lengthwise and 2.06 in shear, from a bulk modulus of 71.9 GPa, a shear modulus of 32.6 GPa and a density of 7.70 g/cm³. Its acoustic impedance is 29.8 MRayl.", "The three waves' speeds in km/s are 4.17, 2.23 and 1.76 along a; 3.39, 2.23 and 2.23 along c. Over all directions they range from 1.70 to 4.17.", "Debye temperature: 244 K, from a mean speed of 2.28 km/s, which is over the single crystal's directions and weights the slowest waves most.", "Cahill's model gives 0.55 W/(m K) at 300 K for the conductivity that its lattice would have as a glass, which is roughly the least that it could have.", "In optB88-vdW it is a metal, whose electrons carry and scatter heat, so Slack's estimate is left out.", "A strain moves atoms by up to 0.16 Å, so a constant may depend on the strain's size."]}, "run_times": {"this_calculation": ["The learned potential PET-OMat, finite-difference Hessian to precondition DFT's relaxation, 5 runs (5 atoms): 8 to 13 s each on 4 vCPUs, summing to 48 s.", "VASP, optB88-vdW relaxation in a fixed cell for the elastic constants, 5 runs (5 atoms, 15×15×15 k-mesh): from 3.3 min (2 steps) to 2.9 h (12 steps) on 16 vCPUs, summing to 5.6 h.", "VASP, optB88-vdW single point for the elastic constants (5 atoms, 15×15×15 k-mesh): 4.5 min on 16 vCPUs (AMD EPYC).", "Together these used 90 vCPU-hours."]}}